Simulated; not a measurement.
{"formula": "Y2CoRhGa", "space_group": "Imm2", "property": "plasma frequency and Fermi velocity", "method": {"name": "r²SCAN", "program": "The DFT code and BoltzTraP2 26.3.1", "known_error": "In our tests on 28 metals, its plasma frequencies missed the measured ones by 13% in the median and were mostly too high, most of all in the magnets Fe and FeSn, at 1.7 and 2.6 times the measured."}, "notes": ["BoltzTraP2 interpolated the bands from 887 irreducible k-points. The sums over the Fermi surface are at 300 K, without spin–orbit coupling. The plasma frequency is Drude's, unscreened. All electrons are taken to have one mean free path λ, which isn't calculated. Correlations that make electrons heavier are left out.", "These are the figures of the magnetic order that is given, and can change much with that order.", "The remaining notes are on the crystal's structure and ground state.", "r²SCAN puts the magnetic metals Cr, Fe and Co too low in energy beside many of their compounds, so one that has been made can seem unstable, most of all where that element is among its competing phases.", "r²SCAN can give a metal moments that are too large, or that the real one lacks, and can choose the wrong order."], "values": {"plasma_frequency_eV": 3.42, "rms_fermi_velocity_1e5_m_per_s": 3.96, "resistivity_times_mean_free_path_1e-16_ohm_m2": 18.8, "lowest_plasma_frequency_eV": 2.69, "highest_plasma_frequency_eV": 4.31, "resistivity_times_mean_free_path_along_best_axis_1e-16_ohm_m2": 13.8, "resistivity_times_mean_free_path_along_worst_axis_1e-16_ohm_m2": 28.2, "spin_polarisation_of_current_percent": 55}, "structure": {"cell": {"a": 4.196, "b": 8.341, "c": 5.507}, "sites": [["Y", "4d", 0, 0.2928, 0], ["Co", "2a", 0, 0, 0.2662], ["Rh", "2a", 0, 0, 0.7133], ["Ga", "2b", 0, 0.5, 0.5118]], "relaxed_in": "r²SCAN", "starting_structure": "a calculated one from the Open Quantum Materials Database"}, "ground_state": {"method": "r²SCAN", "program": "dft", "energy_above_hull_meV_per_atom": 67, "magnetic_order": "ferromagnetic"}, "notes_on_the_results": {"notes": ["The plasma frequency is 4.31 eV along a, 3.03 along b and 2.69 along c, with a root mean square of 3.42.", "The resistivity times λ is 13.8 × 10⁻¹⁶ Ω m² along a, 19.2 along b and 28.2 along c, with a harmonic mean of 18.8.", "The mean plasma frequency is 3.01 eV for the majority spin and 1.62 eV for the minority spin, which add in squares. In these sums the two spins have 0.30 and 0.25 states per eV and atom, with root-mean-square velocities of 4.70 and 2.81 × 10⁵ m/s. With one relaxation time, the current's spin polarisation is 55%, in favour of the majority spin."]}, "run_times": {"this_property": ["r²SCAN single point with band energies, 5 runs (5 atoms, 1,152 k-points, spin-polarised): from 25 s (bands at 132 k-points) to 35 s (bands at 320 k-points) on 16 vCPUs (AMD EPYC), summing to 2.5 min.", "BoltzTraP2, band interpolation and Boltzmann transport, 3 runs (5 atoms, 8 bands): from 6 s (132 irreducible k-points) to 8 s (887 irreducible k-points) on 4 vCPUs (Intel Xeon), summing to 20 s.", "Together these used 42 vCPU-minutes."]}}